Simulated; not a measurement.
{"formula": "CaFeSi3", "space_group": "I4mm", "property": "magnetocrystalline anisotropy and orbital moments", "method": {"name": "r²SCAN with spin–orbit coupling, in the projected form, by second variation, summed by tetrahedra", "program": "dft", "known_error": "On 20 ferromagnetic metals in our tests, given their measured structures and orders, it had the measured easy direction for 16 and the anisotropy constant within a factor of two for 10, but another order can reverse its sign. r²SCAN has no unique form for spins that can tilt. On 60 random magnets with small cells, in the DFT code but with smearing, older PAW data and coarser k-meshes, the spin–orbit part in its multicollinear form, which we trust less, differed from the projected form's by a median of 21%, and had the other sign for 6. In the projected form, second variation came within 10% of self-consistent runs for 56 of the 58 of those that had both."}, "notes": ["In the calculated order, spins are opposed in all of the Fe–Fe pairs at 4.02 Å and in none at 5.68 Å. The real crystal's pattern can be another.", "The anisotropy is for 0 K, and includes the dipolar energy. We haven't tested the orbital moments against measurements.", "The remaining notes are on the crystal's structure and ground state.", "r²SCAN puts the magnetic metals Cr, Fe and Co too low in energy beside many of their compounds, so one that has been made can seem unstable, most of all where that element is among its competing phases."], "caution": "The crystal's structure or ground state is in some doubt; see the notes after the results.", "structure": {"cell": {"a": 4.017, "c": 9.927}, "sites": [["Ca", "2a", 0, 0, 0], ["Fe", "2a", 0, 0, 0.349], ["Si", "2a", 0, 0, 0.5787], ["Si", "4b", 0, 0.5, 0.2452]], "relaxed_in": "r²SCAN", "starting_structure": "a calculated one from the Open Quantum Materials Database"}, "values": {"anisotropy_constant_MJ_per_m3": 0.15, "anisotropy_energy_meV_per_magnetic_atom": 0.073, "easy_axis": "[1 −1 0]", "hard_axis": "c", "direction_is_clear_of_the_k_point_error": true, "orbital_moments_μB": {"spins along [1 −1 0]": {"Fe": 0.045}, "spins along [110]": {"Fe": 0.033}}}, "ground_state": {"method": "r²SCAN", "program": "dft", "energy_above_hull_meV_per_atom": 176, "magnetic_order": "antiferromagnetic", "kind_of_order_is_decided_in_this_method": false}, "notes_on_the_results": {"notes": ["Spin–orbit coupling is added to the collinear state by second variation. In r²SCAN the spin moments within atomic spheres are Fe ±0.90 μB.", "The easiest direction is [1 −1 0]. Spins along [110] cost 0.073 meV per magnetic atom more, and along c, the hardest, 0.090. The barrier between the first two is K = 0.147 MJ/m³, to within about 0.026 from the k-points and how they are summed. The order has less symmetry than the crystal, and this is for the domain whose spins are reversed by the shortest step along [1 −1 1] and kept by that along [111].", "In meV per magnetic atom, the energy along [110] less that along [1 −1 0] is made of +0.061 from spin–orbit coupling in second variation with smearing, +0.012 from removing the smearing and +0.000 from the dipolar fields between the atoms (without a sample's shape). Half the change in each element's spin–orbit energy is Ca +0.001, Fe +0.055, Si +0.004. That splits what two elements cause together equally between them, and would add up to the first part if second order were exact.", "Orbital moments are means over a site's atoms, projected on orthogonalised (Löwdin) atomic orbitals, in second variation, and positive where parallel to the atom's spin.", "The dipolar part is summed over the spin density of the run without spin–orbit coupling. It leaves out each atom's field on itself, taking an atom to be all the points that lie nearest to it.", "In its projected form, r²SCAN sees the spin density only along the direction that is being tested, so a tilt of the spins away from that direction has no exchange field.", "The finest k-mesh has 2,400 points. The directions' energies are summed on it by tetrahedra, which have no smearing but converge more slowly with the k-mesh. The density, the spin and orbital moments and the elements' shares have a Gaussian smearing of 0.1 eV. The PAW data and the cutoff, of 561 eV, are the defaults of the DFT code.", "The remaining notes are on the crystal's structure and ground state.", "The magnetic order is undecided, since the lowest states are too close to rank with confidence. DFT often gives a metal weak moments that the real one lacks, so this one's may not be real."]}, "run_times": {"this_property": ["r²SCAN single point (10 atoms, 300 k-points, spin-polarised): 63 s on 4 vCPUs (Intel Xeon).", "NumPy and SciPy, dipolar sum over the spin density: 10 s on 4 vCPUs (Intel Xeon).", "r²SCAN single point with force-theorem magnetic anisotropy, continued from the converged state (10 atoms, 300 k-points, 2,400-point k-mesh for the non-self-consistent bands, spin-polarised): 10 min on 4 vCPUs (Intel Xeon).", "Together these used 47 vCPU-minutes."]}}